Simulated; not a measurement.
{"formula": "Sc3Rh5B2", "space_group": "P4/mbm", "property": "phonon-limited electrical resistivity", "method": {"name": "Harmonic phonons and their coupling to the electrons by linear response in r²SCAN, without spin–orbit coupling, and then the Boltzmann equation, whose result our own script scales to the converged plasma energy", "program": "dft", "known_error": "In our tests it gave 0.35 to 1.6 times the measured resistivities of 37 compounds, and typically 0.85 times."}, "notes": ["The mesh of phonons stands for a supercell 11 Å wide. The electrons' smearing of 0.4 eV, with which the phonons were calculated, can hide a weak charge-density wave. For the sums over the Fermi surface, the phonons and their coupling were interpolated onto a much denser mesh.", "The resistivity that is given without an axis is the inverse of the conductivity's mean over directions, the mean free path is a mean too, and the plasma energy a root mean square.", "In our tests on 20 superconductors, λ in r²SCAN was typically 1.5 times the value inferred from experiment."], "values": {"resistivity_300K_microohm_cm": 17, "resistivity_by_axis_300K_microohm_cm": {"a": 29, "c": 8.9}, "resistivity_rise_300K_percent_per_K": 0.4, "resistivity_77K_microohm_cm": 2.1, "resistivity_of_8nm_wire_along_best_of_three_axes_300K_microohm_cm": 13, "current_weighted_mean_free_path_300K_nm": 12, "drude_lifetime_300K_fs": 21, "electronic_thermal_conductivity_by_wiedemann_franz_300K_W_per_m_K": 44, "plasma_energy_eV": 3.7, "plasma_energy_by_axis_eV": {"a": 2.8, "c": 5.1}, "root_mean_square_fermi_speed_1e6_m_per_s": 0.45, "states_of_both_spins_at_fermi_level_per_eV_per_atom": 0.37, "electron_phonon_coupling_lambda": 0.23, "transport_electron_phonon_coupling": 0.23, "phonon_energy_below_which_half_of_the_transport_coupling_lies_meV": 20, "phonon_energy_below_which_half_of_the_resistivity_at_77K_lies_meV": 15}, "structure": {"cell": {"a": 9.447, "c": 3.091}, "sites": [["Sc", "2a", 0, 0, 0], ["Sc", "4g", 0.1747, 0.6747, 0], ["Rh", "2c", 0, 0.5, 0.5], ["Rh", "8j", 0.0714, 0.2231, 0.5], ["B", "4g", 0.3772, 0.8772, 0]], "relaxed_in": "r²SCAN", "starting_structure": "a measured one from the Crystallography Open Database"}, "ground_state": {"method": "r²SCAN", "program": "dft", "energy_above_hull_meV_per_atom": 0, "magnetic_order": "none"}, "notes_on_the_results": {"notes": ["In μΩ cm, the resistivity is 1207 times the transport coupling, λ_tr, over the square of the plasma energy in eV, times 0.90 for how fully 300 K excites the phonons, and times 0.93 for the rest: the current favours the states that scatter least, and the bands change within kT of the Fermi level. The rise with temperature and the value at 77 K are by Ziman's formula, which at 77 K lay 10 to 80% above the full Boltzmann equation in our tests.", "The wire is a square one along c, the best of three directions at right angles, whose walls scatter every electron diffusely. Wires in other directions may differ: in our two tests on cubic metals, they gave up to 7% more in NiAl, and about twice as much in ReO₃.", "The mean free path isn't scaled to the converged plasma energy, and its convergence with the mesh for the Fermi surface wasn't checked. With an eighth of the points on the mesh for the Fermi surface, the resistivity comes out 3% higher, and changes by up to 5% along single directions, and the wire's differs by 4%. That is usually mostly the coarser mesh's own error, and no error bar. The full mesh's density of states is within 3% of the converged one. The phonons' own mesh wasn't refined. At q = (0.5, 0, 0), q = (0.5, 0, 0.5), q = (0.5, 0.5, 0) and q = (0.5, 0.5, 0.5) in the reciprocal axes of the cell that is given, where a distortion would double the primitive cell, the phonons are merely interpolated, so an instability there could be missed."]}, "run_times": {"this_property": ["r²SCAN single point (20 atoms, 32 k-points): 12 s on 4 vCPUs (Intel Xeon).", "r²SCAN single point (20 atoms, 324 k-points): 16 s on 16 vCPUs (Intel Xeon).", "r²SCAN relaxation (20 atoms, 144 k-points, 4 steps): 8 s on 16 vCPUs (Intel Xeon).", "r²SCAN DFPT electron–phonon coupling with its ground state, Boltzmann resistivity and Eliashberg equations (20 atoms, 108 k-points, 4-point q-mesh, 2,048-point fine k- and q-mesh): 94 min on 60 vCPUs (Intel Xeon).", "Together these used 94 vCPU-hours."]}}